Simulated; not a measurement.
{"formula": "BaFeF4", "space_group": "Cmc2_1", "property": "altermagnetism and spin splitting", "method": {"name": "r²SCAN+U (U = 2.5 eV on Fe)", "program": "dft", "known_error": "Its classing of a given order agreed with a second analysis for all 137 antiferromagnets in our tests, so it is as sure as the calculated order and structure."}, "notes": ["The remaining notes are on the crystal's structure and ground state.", "In our tests on five chlorides and bromides, the gap in r²SCAN with a U was up to 1.5 eV too narrow. We have tested no fluoride, whose gap may be several eV too narrow.", "r²SCAN+U can choose the wrong magnetic order, or give one to a crystal that really has none."], "structure": {"cell": {"a": 4.293, "b": 14.907, "c": 5.719}, "sites": [["Ba", "4a", 0, 0.1509, 0], ["Fe", "4a", 0, 0.4124, 0.035], ["F", "4a", 0, 0.0826, 0.5392], ["F", "4a", 0, 0.302, 0.2385], ["F", "4a", 0, 0.3248, 0.7627], ["F", "4a", 0, 0.4677, 0.3867]], "relaxed_in": "r²SCAN+U (U = 2.5 eV on Fe)", "starting_structure": "a measured one from the Crystallography Open Database"}, "values": {"is_altermagnet": false, "largest_spin_moment_within_a_sphere_μB": 3.42, "best_other_order_less_best_altermagnet_meV_per_magnetic_atom": -12}, "measured": ["Measured: ordered moment 4.2 μB (for Fe).", "Measured: ordered moment 4.1 μB (for Fe, 4.2 K)."], "ground_state": {"method": "r²SCAN+U", "program": "dft", "energy_above_hull_meV_per_atom": 0, "magnetic_order": "antiferromagnetic"}, "notes_on_the_results": {"notes": ["In the calculated order, spins are opposed in all of the Fe–Fe pairs at 3.87 Å and in all at 4.29 Å. The real crystal's pattern can be another.", "It isn't an altermagnet, since a translation takes one spin's atoms to the other's, which makes the two spins' bands the same at every k-point. Of the orders that were searched, the best altermagnet lies 12 meV per Fe higher. That compares the best order of each sort on the structure and k-points of the search's rougher runs, and so leaves out what each gains by relaxing."]}}